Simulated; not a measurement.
{"series": "on α-cristobalite SiO₂(101) with 4.9 single silanols per nm²: first SiH(NMe₂)₃ binds at O–H and loses NMe₂ as HNMe₂; and in this step H₂O replaces the grafted group's NMe₂ with OH, releasing HNMe₂, with or without a helper, whose own adsorption counts in energies from the gas", "what_changes": "the helping molecule", "about": "These values are gathered from the members' own records, and the series may have further members that aren't given here. A pair of members is compared in the methods that have both. The methods disagree on it if two put it in opposite orders, each by more than any stated margin, and it's otherwise too close to tell if one is within that margin. Signs are counted likewise. A percentage is null where the mean size is within the margin. Agreement between methods doesn't show that they're right.", "quantities": [{"quantity": "the barrier from the lowest earlier minimum on the surface to the saddle, in eV", "methods_and_checks": ["Plane-wave PAW DFT on slabs in the DFT code, with no zero-point terms. A learned potential proposed the structures, r²SCAN+rVV10 converged them, and any other method is a single point on those. This sort of step missed our check against measurements. Against 4 measured apparent activation energies, of silanes with silica's OH and of water with Al–CH₃, with zero-point terms added, r²SCAN+rVV10 was off by 0.27 eV on average (31% of their mean size), and too low in 2. On the same structures the error was 0.26 eV (30%) in HSE06-D3(BJ), 0.28 eV (33%) in rev-vdW-DF2, 0.48 eV (56%) in RPBE. Of 5 differences over 0.3 eV between those cases, r²SCAN+rVV10 had the right sign in 3, and was off by 0.45 eV (55%) on average. One reference was measured in supercritical CO₂, and one is our slope through two measured rates. No barrier of a metal precursor, or on a nitride, was checked. As a rough test of energies, one molecule's ligand exchanges in r²SCAN+rVV10 released this share of a whole cycle's measured heat, which includes the film's condensation: 72% for Al₂O₃. RPBE has no dispersion term, so can put a state that dispersion binds, as it does a large adsorbed molecule, far too high. The methods' agreement is therefore also counted without it. A value “on a cluster” is a hybrid's on the slab, corrected to the named method on a cluster that is cut from it, and so isn't independent of that hybrid's."], "members": [{"member": "none", "note": "Its own record lists a doubt.", "r²SCAN+rVV10": 0.84, "CCSD(T) on a cluster": 0.97, "HSE06-D3(BJ)": 1.0, "rev-vdW-DF2": 0.88, "RPBE": 1.17, "ωB97M-V": 0.92}, {"member": "one H₂O from the gas, which passes the proton on", "r²SCAN+rVV10": 0.94, "CCSD(T) on a cluster": 1.06, "HSE06-D3(BJ)": 1.06, "rev-vdW-DF2": 0.96, "RPBE": 1.25, "ωB97M-V": 1.02}], "agreement": {"margin": 0.03, "all methods but CCSD(T) on a cluster and RPBE": {"on_each_member's_sign": {"agree": 2, "disagree": 0}, "on_each_pair's_order": {"agree": 1, "disagree": 0}}, "all methods": {"on_each_member's_sign": {"agree": 2, "disagree": 0}, "on_each_pair's_order": {"agree": 1, "disagree": 0}}, "HSE06-D3(BJ) against r²SCAN+rVV10": {"on_each_member's_sign": {"agree": 2, "disagree": 0}, "on_each_pair's_order": {"agree": 1, "disagree": 0}, "mean_difference": 0.14, "mean_absolute_difference_as_percent_of_the_mean_size": 15.7, "mean_absolute_difference_in_changes_between_members_as_percent_of_their_mean_size": 40.0}, "rev-vdW-DF2 against r²SCAN+rVV10": {"on_each_member's_sign": {"agree": 2, "disagree": 0}, "on_each_pair's_order": {"agree": 1, "disagree": 0}, "mean_difference": 0.03, "mean_absolute_difference_as_percent_of_the_mean_size": 3.4, "mean_absolute_difference_in_changes_between_members_as_percent_of_their_mean_size": 20.0}, "ωB97M-V against r²SCAN+rVV10": {"on_each_member's_sign": {"agree": 2, "disagree": 0}, "on_each_pair's_order": {"agree": 1, "disagree": 0}, "mean_difference": 0.08, "mean_absolute_difference_as_percent_of_the_mean_size": 9.0, "mean_absolute_difference_in_changes_between_members_as_percent_of_their_mean_size": 0.0}, "CCSD(T) on a cluster against r²SCAN+rVV10": {"on_each_member's_sign": {"agree": 2, "disagree": 0}, "on_each_pair's_order": {"agree": 1, "disagree": 0}, "mean_difference": 0.125, "mean_absolute_difference_as_percent_of_the_mean_size": 14.0, "mean_absolute_difference_in_changes_between_members_as_percent_of_their_mean_size": 10.0}, "RPBE against r²SCAN+rVV10": {"on_each_member's_sign": {"agree": 2, "disagree": 0}, "on_each_pair's_order": {"agree": 1, "disagree": 0}, "mean_difference": 0.32, "mean_absolute_difference_as_percent_of_the_mean_size": 36.0, "mean_absolute_difference_in_changes_between_members_as_percent_of_their_mean_size": 20.0}}}, {"quantity": "the largest rise on the whole way from the reactants to the products, any desorption included, in eV", "methods_and_checks": ["Plane-wave PAW DFT on slabs in the DFT code, with no zero-point terms. A learned potential proposed the structures, r²SCAN+rVV10 converged them, and any other method is a single point on those. This sort of step missed our check against measurements. Against 4 measured apparent activation energies, of silanes with silica's OH and of water with Al–CH₃, with zero-point terms added, r²SCAN+rVV10 was off by 0.27 eV on average (31% of their mean size), and too low in 2. On the same structures the error was 0.26 eV (30%) in HSE06-D3(BJ), 0.28 eV (33%) in rev-vdW-DF2, 0.48 eV (56%) in RPBE. Of 5 differences over 0.3 eV between those cases, r²SCAN+rVV10 had the right sign in 3, and was off by 0.45 eV (55%) on average. One reference was measured in supercritical CO₂, and one is our slope through two measured rates. No barrier of a metal precursor, or on a nitride, was checked. As a rough test of energies, one molecule's ligand exchanges in r²SCAN+rVV10 released this share of a whole cycle's measured heat, which includes the film's condensation: 72% for Al₂O₃. RPBE has no dispersion term, so can put a state that dispersion binds, as it does a large adsorbed molecule, far too high. The methods' agreement is therefore also counted without it. A value “on a cluster” is a hybrid's on the slab, corrected to the named method on a cluster that is cut from it, and so isn't independent of that hybrid's."], "members": [{"member": "none", "note": "Its own record lists a doubt.", "r²SCAN+rVV10": 0.84, "CCSD(T) on a cluster": 0.97, "HSE06-D3(BJ)": 1.0, "rev-vdW-DF2": 0.88, "RPBE": 1.17, "ωB97M-V": 0.92}, {"member": "one H₂O from the gas, which passes the proton on", "r²SCAN+rVV10": 1.2, "CCSD(T) on a cluster": 1.11, "HSE06-D3(BJ)": 1.2, "rev-vdW-DF2": 1.2, "RPBE": 1.25, "ωB97M-V": 1.13}], "agreement": {"margin": 0.03, "all methods but CCSD(T) on a cluster and RPBE": {"on_each_member's_sign": {"agree": 2, "disagree": 0}, "on_each_pair's_order": {"agree": 1, "disagree": 0}}, "all methods": {"on_each_member's_sign": {"agree": 2, "disagree": 0}, "on_each_pair's_order": {"agree": 1, "disagree": 0}}, "HSE06-D3(BJ) against r²SCAN+rVV10": {"on_each_member's_sign": {"agree": 2, "disagree": 0}, "on_each_pair's_order": {"agree": 1, "disagree": 0}, "mean_difference": 0.08, "mean_absolute_difference_as_percent_of_the_mean_size": 7.8, "mean_absolute_difference_in_changes_between_members_as_percent_of_their_mean_size": 44.4}, "rev-vdW-DF2 against r²SCAN+rVV10": {"on_each_member's_sign": {"agree": 2, "disagree": 0}, "on_each_pair's_order": {"agree": 1, "disagree": 0}, "mean_difference": 0.02, "mean_absolute_difference_as_percent_of_the_mean_size": 2.0, "mean_absolute_difference_in_changes_between_members_as_percent_of_their_mean_size": 11.1}, "ωB97M-V against r²SCAN+rVV10": {"on_each_member's_sign": {"agree": 2, "disagree": 0}, "on_each_pair's_order": {"agree": 1, "disagree": 0}, "mean_difference": 0.005, "mean_absolute_difference_as_percent_of_the_mean_size": 7.4, "mean_absolute_difference_in_changes_between_members_as_percent_of_their_mean_size": 41.7}, "CCSD(T) on a cluster against r²SCAN+rVV10": {"on_each_member's_sign": {"agree": 2, "disagree": 0}, "on_each_pair's_order": {"agree": 1, "disagree": 0}, "mean_difference": 0.02, "mean_absolute_difference_as_percent_of_the_mean_size": 10.8, "mean_absolute_difference_in_changes_between_members_as_percent_of_their_mean_size": 61.1}, "RPBE against r²SCAN+rVV10": {"on_each_member's_sign": {"agree": 2, "disagree": 0}, "on_each_pair's_order": {"agree": 1, "disagree": 0}, "mean_difference": 0.19, "mean_absolute_difference_as_percent_of_the_mean_size": 18.6, "mean_absolute_difference_in_changes_between_members_as_percent_of_their_mean_size": 77.8}}}, {"quantity": "the saddle's energy from the gas, in eV", "methods_and_checks": ["Plane-wave PAW DFT on slabs in the DFT code, with no zero-point terms. A learned potential proposed the structures, r²SCAN+rVV10 converged them, and any other method is a single point on those. This sort of step missed our check against measurements. Against 4 measured apparent activation energies, of silanes with silica's OH and of water with Al–CH₃, with zero-point terms added, r²SCAN+rVV10 was off by 0.27 eV on average (31% of their mean size), and too low in 2. On the same structures the error was 0.26 eV (30%) in HSE06-D3(BJ), 0.28 eV (33%) in rev-vdW-DF2, 0.48 eV (56%) in RPBE. Of 5 differences over 0.3 eV between those cases, r²SCAN+rVV10 had the right sign in 3, and was off by 0.45 eV (55%) on average. One reference was measured in supercritical CO₂, and one is our slope through two measured rates. No barrier of a metal precursor, or on a nitride, was checked. As a rough test of energies, one molecule's ligand exchanges in r²SCAN+rVV10 released this share of a whole cycle's measured heat, which includes the film's condensation: 72% for Al₂O₃. RPBE has no dispersion term, so can put a state that dispersion binds, as it does a large adsorbed molecule, far too high. The methods' agreement is therefore also counted without it. A value “on a cluster” is a hybrid's on the slab, corrected to the named method on a cluster that is cut from it, and so isn't independent of that hybrid's."], "members": [{"member": "none", "note": "Its own record lists a doubt.", "r²SCAN+rVV10": 0.04, "CCSD(T) on a cluster": 0.26, "HSE06-D3(BJ)": 0.26, "rev-vdW-DF2": 0.17, "RPBE": 1.01, "ωB97M-V": 0.22}, {"member": "one H₂O from the gas, which passes the proton on", "r²SCAN+rVV10": -0.43, "CCSD(T) on a cluster": -0.18, "HSE06-D3(BJ)": -0.24, "rev-vdW-DF2": -0.31, "RPBE": 0.62, "ωB97M-V": -0.23}], "agreement": {"margin": 0.03, "all methods but CCSD(T) on a cluster and RPBE": {"on_each_member's_sign": {"agree": 2, "disagree": 0}, "on_each_pair's_order": {"agree": 1, "disagree": 0}}, "all methods": {"on_each_member's_sign": {"agree": 1, "disagree": 1}, "on_each_pair's_order": {"agree": 1, "disagree": 0}}, "HSE06-D3(BJ) against r²SCAN+rVV10": {"on_each_member's_sign": {"agree": 2, "disagree": 0}, "on_each_pair's_order": {"agree": 1, "disagree": 0}, "mean_difference": 0.205, "mean_absolute_difference_as_percent_of_the_mean_size": 87.2, "mean_absolute_difference_in_changes_between_members_as_percent_of_their_mean_size": 6.4}, "rev-vdW-DF2 against r²SCAN+rVV10": {"on_each_member's_sign": {"agree": 2, "disagree": 0}, "on_each_pair's_order": {"agree": 1, "disagree": 0}, "mean_difference": 0.125, "mean_absolute_difference_as_percent_of_the_mean_size": 53.2, "mean_absolute_difference_in_changes_between_members_as_percent_of_their_mean_size": 2.1}, "ωB97M-V against r²SCAN+rVV10": {"on_each_member's_sign": {"agree": 2, "disagree": 0}, "on_each_pair's_order": {"agree": 1, "disagree": 0}, "mean_difference": 0.19, "mean_absolute_difference_as_percent_of_the_mean_size": 80.9, "mean_absolute_difference_in_changes_between_members_as_percent_of_their_mean_size": 4.3}, "CCSD(T) on a cluster against r²SCAN+rVV10": {"on_each_member's_sign": {"agree": 2, "disagree": 0}, "on_each_pair's_order": {"agree": 1, "disagree": 0}, "mean_difference": 0.235, "mean_absolute_difference_as_percent_of_the_mean_size": 100.0, "mean_absolute_difference_in_changes_between_members_as_percent_of_their_mean_size": 6.4}, "RPBE against r²SCAN+rVV10": {"on_each_member's_sign": {"agree": 1, "disagree": 1}, "on_each_pair's_order": {"agree": 1, "disagree": 0}, "mean_difference": 1.01, "mean_absolute_difference_as_percent_of_the_mean_size": 429.8, "mean_absolute_difference_in_changes_between_members_as_percent_of_their_mean_size": 17.0}}}, {"quantity": "the adsorption energy, in eV", "methods_and_checks": ["Plane-wave PAW DFT on slabs in the DFT code, with no zero-point terms. A learned potential proposed the structures, r²SCAN+rVV10 converged them, and any other method is a single point on those. This sort of step missed our check against measurements. Against 4 measured apparent activation energies, of silanes with silica's OH and of water with Al–CH₃, with zero-point terms added, r²SCAN+rVV10 was off by 0.27 eV on average (31% of their mean size), and too low in 2. On the same structures the error was 0.26 eV (30%) in HSE06-D3(BJ), 0.28 eV (33%) in rev-vdW-DF2, 0.48 eV (56%) in RPBE. Of 5 differences over 0.3 eV between those cases, r²SCAN+rVV10 had the right sign in 3, and was off by 0.45 eV (55%) on average. One reference was measured in supercritical CO₂, and one is our slope through two measured rates. No barrier of a metal precursor, or on a nitride, was checked. As a rough test of energies, one molecule's ligand exchanges in r²SCAN+rVV10 released this share of a whole cycle's measured heat, which includes the film's condensation: 72% for Al₂O₃. RPBE has no dispersion term, so can put a state that dispersion binds, as it does a large adsorbed molecule, far too high. The methods' agreement is therefore also counted without it. A value “on a cluster” is a hybrid's on the slab, corrected to the named method on a cluster that is cut from it, and so isn't independent of that hybrid's."], "members": [{"member": "none", "note": "Its own record lists a doubt.", "r²SCAN+rVV10": -0.8, "CCSD(T) on a cluster": -0.71, "HSE06-D3(BJ)": -0.74, "rev-vdW-DF2": -0.71, "RPBE": -0.16, "ωB97M-V": -0.7}, {"member": "one H₂O from the gas, which passes the proton on", "r²SCAN+rVV10": -1.37, "CCSD(T) on a cluster": -1.24, "HSE06-D3(BJ)": -1.31, "rev-vdW-DF2": -1.27, "RPBE": -0.64, "ωB97M-V": -1.25}], "agreement": {"margin": 0.03, "all methods but CCSD(T) on a cluster and RPBE": {"on_each_member's_sign": {"agree": 2, "disagree": 0}, "on_each_pair's_order": {"agree": 1, "disagree": 0}}, "all methods": {"on_each_member's_sign": {"agree": 2, "disagree": 0}, "on_each_pair's_order": {"agree": 1, "disagree": 0}}, "HSE06-D3(BJ) against r²SCAN+rVV10": {"on_each_member's_sign": {"agree": 2, "disagree": 0}, "on_each_pair's_order": {"agree": 1, "disagree": 0}, "mean_difference": 0.06, "mean_absolute_difference_as_percent_of_the_mean_size": 5.5, "mean_absolute_difference_in_changes_between_members_as_percent_of_their_mean_size": 0.0}, "rev-vdW-DF2 against r²SCAN+rVV10": {"on_each_member's_sign": {"agree": 2, "disagree": 0}, "on_each_pair's_order": {"agree": 1, "disagree": 0}, "mean_difference": 0.095, "mean_absolute_difference_as_percent_of_the_mean_size": 8.8, "mean_absolute_difference_in_changes_between_members_as_percent_of_their_mean_size": 1.8}, "ωB97M-V against r²SCAN+rVV10": {"on_each_member's_sign": {"agree": 2, "disagree": 0}, "on_each_pair's_order": {"agree": 1, "disagree": 0}, "mean_difference": 0.11, "mean_absolute_difference_as_percent_of_the_mean_size": 10.1, "mean_absolute_difference_in_changes_between_members_as_percent_of_their_mean_size": 3.5}, "CCSD(T) on a cluster against r²SCAN+rVV10": {"on_each_member's_sign": {"agree": 2, "disagree": 0}, "on_each_pair's_order": {"agree": 1, "disagree": 0}, "mean_difference": 0.11, "mean_absolute_difference_as_percent_of_the_mean_size": 10.1, "mean_absolute_difference_in_changes_between_members_as_percent_of_their_mean_size": 7.0}, "RPBE against r²SCAN+rVV10": {"on_each_member's_sign": {"agree": 2, "disagree": 0}, "on_each_pair's_order": {"agree": 1, "disagree": 0}, "mean_difference": 0.685, "mean_absolute_difference_as_percent_of_the_mean_size": 63.1, "mean_absolute_difference_in_changes_between_members_as_percent_of_their_mean_size": 15.8}}}, {"quantity": "the reaction energy, in eV", "methods_and_checks": ["Plane-wave PAW DFT on slabs in the DFT code, with no zero-point terms. A learned potential proposed the structures, r²SCAN+rVV10 converged them, and any other method is a single point on those. This sort of step missed our check against measurements. Against 4 measured apparent activation energies, of silanes with silica's OH and of water with Al–CH₃, with zero-point terms added, r²SCAN+rVV10 was off by 0.27 eV on average (31% of their mean size), and too low in 2. On the same structures the error was 0.26 eV (30%) in HSE06-D3(BJ), 0.28 eV (33%) in rev-vdW-DF2, 0.48 eV (56%) in RPBE. Of 5 differences over 0.3 eV between those cases, r²SCAN+rVV10 had the right sign in 3, and was off by 0.45 eV (55%) on average. One reference was measured in supercritical CO₂, and one is our slope through two measured rates. No barrier of a metal precursor, or on a nitride, was checked. As a rough test of energies, one molecule's ligand exchanges in r²SCAN+rVV10 released this share of a whole cycle's measured heat, which includes the film's condensation: 72% for Al₂O₃. RPBE has no dispersion term, so can put a state that dispersion binds, as it does a large adsorbed molecule, far too high. The methods' agreement is therefore also counted without it. A value “on a cluster” is a hybrid's on the slab, corrected to the named method on a cluster that is cut from it, and so isn't independent of that hybrid's."], "members": [{"member": "none", "note": "Its own record lists a doubt.", "r²SCAN+rVV10": -0.52, "HSE06-D3(BJ)": -0.47, "rev-vdW-DF2": -0.42, "RPBE": -0.77, "ωB97M-V": -0.5}, {"member": "one H₂O from the gas, which passes the proton on", "r²SCAN+rVV10": -0.52, "HSE06-D3(BJ)": -0.47, "rev-vdW-DF2": -0.42, "RPBE": -0.77, "ωB97M-V": -0.51}], "agreement": {"margin": 0.03, "all methods but RPBE": {"on_each_member's_sign": {"agree": 2, "disagree": 0}, "on_each_pair's_order": {"agree": 0, "disagree": 0, "too_close_to_tell": 1}}, "all methods": {"on_each_member's_sign": {"agree": 2, "disagree": 0}, "on_each_pair's_order": {"agree": 0, "disagree": 0, "too_close_to_tell": 1}}, "HSE06-D3(BJ) against r²SCAN+rVV10": {"on_each_member's_sign": {"agree": 2, "disagree": 0}, "on_each_pair's_order": {"agree": 0, "disagree": 0, "too_close_to_tell": 1}, "mean_difference": 0.05, "mean_absolute_difference_as_percent_of_the_mean_size": 9.6, "mean_absolute_difference_in_changes_between_members_as_percent_of_their_mean_size": null}, "rev-vdW-DF2 against r²SCAN+rVV10": {"on_each_member's_sign": {"agree": 2, "disagree": 0}, "on_each_pair's_order": {"agree": 0, "disagree": 0, "too_close_to_tell": 1}, "mean_difference": 0.1, "mean_absolute_difference_as_percent_of_the_mean_size": 19.2, "mean_absolute_difference_in_changes_between_members_as_percent_of_their_mean_size": null}, "ωB97M-V against r²SCAN+rVV10": {"on_each_member's_sign": {"agree": 2, "disagree": 0}, "on_each_pair's_order": {"agree": 0, "disagree": 0, "too_close_to_tell": 1}, "mean_difference": 0.015, "mean_absolute_difference_as_percent_of_the_mean_size": 2.9, "mean_absolute_difference_in_changes_between_members_as_percent_of_their_mean_size": null}, "RPBE against r²SCAN+rVV10": {"on_each_member's_sign": {"agree": 2, "disagree": 0}, "on_each_pair's_order": {"agree": 0, "disagree": 0, "too_close_to_tell": 1}, "mean_difference": -0.25, "mean_absolute_difference_as_percent_of_the_mean_size": 48.1, "mean_absolute_difference_in_changes_between_members_as_percent_of_their_mean_size": null}}}]}